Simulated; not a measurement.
{"step": "Al(Me-amd)I2* → Al(Me-amd)I* + I*", "abbreviations": {"Me-amd": "N,N'-dimethylacetamidinate, C4H9N2"}, "face": "CoAl(110)", "about": "Part of a network of reactions for the thermal atomic layer deposition of CoAl on itself. The slab was cut from the crystal at rev-vdW-DF2's lattice (a = 2.839 Å), and is 6.2 Å thick, with its lowest 50% of atoms held and Al and Co outermost. It's the face that NiAl and RhAl have lowest in rev-vdW-DF2, and its surface energy is 5% above that of CoAl's own lowest, (210), at the middle of the film's range of chemical potentials. In rev-vdW-DF2's tests of this slab with Cl, CO and an adatom, a finer k-mesh than the energies' moved an energy of adsorption by up to 0.02 eV (0.8%), a wider cell (where the site was the same) by 0.006 eV (0.3%), and more held layers by 0.04 eV (1.9%), where the percentages are of those energies' mean size. The clean slab has no moment in rev-vdW-DF2, but r²SCAN+rVV10 has a magnetic state that is 41 meV an atom lower, which isn't used.", "method": "Plane-wave PAW DFT in our DFT code. rev-vdW-DF2 made the structures and vibrations, from starts that learned potentials proposed, and r²SCAN+rVV10, optB88-vdW and RPBE are single points on those structures. optB88-vdW is close kin to rev-vdW-DF2, so their agreement shows little, and RPBE has no dispersion, so it binds large fragments too weakly. A star marks what is adsorbed. Each fragment is alone in its cell on a clean face, where a film that grows is crowded and rough. Energies are electronic, with no zero-point energy unless they say so. The slab is Al32Co32, with its lowest 32 atoms held, in a cell of 0.91 nm² by 25 Å, with a dipole correction. Its k-mesh is 2×2 shifted for structures and 3×3 shifted for energies, which are extrapolated from a Gaussian smearing of 0.2 eV. Each energy had a search for lower electronic states. rev-vdW-DF2's also tested for a magnet, and the other methods have spin only where it found one. Wavenumbers are with the slab held still, so by the reduced mass the stretch of a bond to one of its atoms is too low, by up to about half where that atom is much the lighter. Reactants and products are each at their lowest found, and apart, from runs that aren't among those timed here. Free molecules and solids were relaxed in rev-vdW-DF2 too, in cells and meshes of their own, and each method has one cutoff for them and the slab. Atoms count as bonded within 1.22 times the sum of their covalent radii plus 0.1 Å, and hollows of different stacking aren't told apart.", "search": "The learned potential PET-MAD began 18 scans and 40 guesses with the bonds half made, and refined the lowest, which it also tried at 24 other places. Another learned potential climbed from 32 copies of the lowest tops. DFT tried 2 of the lowest paths, and a lower one may exist. Moves between sites and conformers are taken to be faster than the step. One calculator jumped between all these structures, which is the likely cause of any warning on its trajectory's energy.", "known_errors": ["Against 15 barriers of small molecules on Ru, Rh, Ir and NiAl, derived from measurements (three are those of functionals that match molecular beams, one of them RPBE), the mean absolute error was 0.41 eV (46% of the mean size) in rev-vdW-DF2, 0.50 (55%) in r²SCAN+rVV10, 0.35 (39%) in optB88-vdW and 0.16 (18%) in RPBE. On average rev-vdW-DF2 put the 7 from the gas 0.56 eV (77%) too low, the 5 splittings on the surface 0.29 eV (31%) too low and the 3 recombinations 0.28 eV (22%) too high. In rev-vdW-DF2, 29 differences between them of over 0.2 eV (0.87 on average) were 58% off, and 86% had the right sign. So rev-vdW-DF2 missed our pass mark (0.2 eV and 25%, with differences under 50% off and 85% right in sign). RPBE met it. Trends between faces are barely tested. No measured case had a halogen, a precursor or a large ligand, or was on Mo or a silicide.", "In all 26 whole reactions that were checked against tabulated enthalpies (of metal halides, carbonyls and RuO₄), all four methods put the way from the gaseous precursor to the film too far uphill, by a mean 1.6 to 1.9 eV a molecule (47% to 57% of the mean size). Their spread doesn't show this error, and how it's shared among the steps is unknown.", "A random 162 steps were searched again on PET-MAD alone, about three times as hard and from another seed. In rev-vdW-DF2 its top was over 0.1 eV lower (about 14% of a typical barrier) in 24, and that much higher in 11. Only 10 of the lower ones were converged saddles that lead to the products, and those were at most 0.5 eV lower.", "As a test of the program alone, VASP made r²SCAN+rVV10 single points on the same structures for 1099 steps of smaller fragments without spin. Its barriers differed from our DFT code's by a mean 0.004 eV (0.6% of their mean size), and by at most 0.03."], "outcome": "The top is a saddle that was converged on DFT's forces, with a negative curvature along its mode. DFT relaxations from its two sides gave the structures before and after it. Those could stop at 0.05 eV/Å, so either may be a shelf and no true minimum.", "top_above_the_reactants_eV": {"rev-vdW-DF2": 0.15, "r²SCAN+rVV10": 0.21, "optB88-vdW": 0.09, "RPBE": 0.13, "range": "0.12 eV, 83% of their mean size (0.12 eV without RPBE)"}, "top_above_the_free_molecule_eV": {"rev-vdW-DF2": -3.37, "r²SCAN+rVV10": -3.64, "optB88-vdW": -3.27, "RPBE": -1.6, "range": "2.04 eV, 69% of their mean size (0.37 eV without RPBE)", "signs": "agree"}, "reaction_energy_eV": {"rev-vdW-DF2": -0.31, "r²SCAN+rVV10": -0.41, "optB88-vdW": -0.3, "RPBE": -0.45, "range": "0.15 eV, 41% of their mean size (0.11 eV without RPBE)", "signs": "agree"}, "rates": {"about": "By transition-state theory, at kT/h over the highest in free energy of the top and the two sides, with no tunnelling, diffusion or count of equivalent paths. Where two fragments meet, a constant is per site, and is to be multiplied by both coverages. The adsorbate's atoms vibrate harmonically on a rigid slab, with imaginary modes and those under 50 cm⁻¹ raised to that, which understates the entropy of what is loosely bound.", "°C": [200, 300, 400], "forward": {"rev-vdW-DF2_zero_point_change_to_the_top_eV": -0.01, "rev-vdW-DF2_prefactor_over_the_top_at_300_°C_per_s": "3.7e+12", "log10_rate_constant_per_s": {"rev-vdW-DF2": [11.1, 11.4, 11.5], "r²SCAN+rVV10": [10.4, 10.8, 11.1], "optB88-vdW": [11.6, 11.8, 11.9], "RPBE": [11.2, 11.5, 11.6], "range": [1.2, 1.0, 0.8], "range_without_RPBE": [1.2, 1.0, 0.8]}}, "backward": {"rev-vdW-DF2_zero_point_change_to_the_top_eV": 0.0, "rev-vdW-DF2_prefactor_over_the_top_at_300_°C_per_s": "3.0e+12", "log10_rate_constant_per_s": {"rev-vdW-DF2": [7.6, 8.5, 9.1], "r²SCAN+rVV10": [5.9, 7.0, 7.9], "optB88-vdW": [8.3, 9.0, 9.5], "RPBE": [6.3, 7.4, 8.2], "range": [2.4, 2.0, 1.6], "range_without_RPBE": [2.4, 2.0, 1.6]}}, "from_the_gas": {"about": "Of an ideal gas that is trapped at every collision, and then either leaves or takes this step, on 15 sites a nm².", "collisions_per_site_and_s_at_10_Pa": [4200.0, 3800.0, 3500.0], "log10_chance_per_collision": {"rev-vdW-DF2": [0.0, 0.0, 0.0], "r²SCAN+rVV10": [0.0, 0.0, 0.0], "optB88-vdW": [0.0, 0.0, 0.0], "RPBE": [0.0, 0.0, 0.0], "range": [0.0, 0.0, 0.0], "range_without_RPBE": [0.0, 0.0, 0.0]}}}, "in_rev-vdW-DF2": {"apart": {"Al(Me-amd)I2*": "Al to 2 Al and 2 Co; I to 2 Al and 2 Co (×2)", "Al(Me-amd)I*": "Al to 2 Al and 2 Co; I to 2 Al and 2 Co", "I*": "I to 2 Al and 2 Co"}, "along_the_path": {"before": {"eV_against_the_top_on_the_structures_mesh": -0.11, "parting_Al1–I18_Å": 3.11, "bonded": "Al to 2 Al and 2 Co; I to 2 Al and 2 Co (×2)"}, "top": {"eV_against_the_top_on_the_structures_mesh": 0.0, "parting_Al1–I18_Å": 3.46, "bonded": "Al to 2 Al and 2 Co; I to 2 Al and 2 Co; I to 1 Co"}, "after": {"eV_against_the_top_on_the_structures_mesh": -0.01, "parting_Al1–I18_Å": 3.84, "bonded": "Al to 2 Al and 2 Co; I to 2 Al and 2 Co; I to 1 Co"}}, "at_the_top": {"bonds_to_the_slab_Å": {"Al1–Co(s)": [2.34, 2.51], "Al1–Al(s)": [2.85, 2.85], "I17–Co(s)": [2.59, 2.68], "I17–Al(s)": [3.06, 3.06], "I18–Co(s)": [2.57]}, "own_bonds_Å": {"Al1–N6": 1.93, "C2–N6": 1.45, "Al1–C7": 2.35, "N6–C7": 1.34, "C7–C8": 1.49, "Al1–N12": 1.92, "C7–N12": 1.34, "N12–C13": 1.44, "Al1–I17": 3.24}, "bader_charge_e": 0.21, "bader_charges_e": {"Al1": 1.88, "C2": 0.36, "N6": -1.37, "C7": 0.98, "C8": 0.01, "N12": -1.38, "C13": 0.37, "I17": -0.39, "I18": -0.42}, "work_function_eV": {"clean": 5.0, "with_it": 3.49}, "d_band_centre_of_the_bonded_atoms_when_clean_eV": -0.72, "largest_move_of_a_slab_atom_Å": 0.19, "wavenumbers_cm-1": "10i 18 20 31 36 41 53 63 72 82 100 107 110 114 131 155 200 218 257 279 331 501 550 581 587 801 936 1007 1065 1086 1105 1127 1140 1255 1345 1384 1404 1416 1425 1440 1441 1442 1445 1500 1512 2895 2898 2943 2945 2950 2999 3000 3015 3054", "structure_Å": "Al1 0.00 0.00 1.88; C2 -1.84 1.65 3.92; H3 -2.55 1.22 4.65; H4 -2.42 2.00 3.06; H5 -1.35 2.53 4.37; N6 -0.88 0.67 3.46; C7 0.05 0.08 4.22; C8 0.19 0.25 5.70; H9 0.48 -0.70 6.17; H10 -0.74 0.62 6.15; H11 0.99 0.98 5.90; N12 0.87 -0.65 3.46; C13 1.99 -1.43 3.96; H14 2.54 -1.84 3.10; H15 1.65 -2.28 4.58; H16 2.69 -0.82 4.54; I17 -1.87 -2.64 2.15; I18 1.95 2.81 2.39; Al(s) -1.82 1.00 -0.08; Al(s) 1.55 -1.38 -0.08; Co(s) -0.96 -1.35 -0.01; Co(s) 0.65 0.92 -0.17; Al(s) -3.49 -1.29 -0.07; Al(s) -0.06 -3.72 -0.07; Co(s) -2.55 -3.61 -0.15; Co(s) 2.29 3.23 -0.12"}}, "notes": ["No barrier was sought between the gas and its adsorbed state."], "doubts": ["Some of these results are doubtful; see the notes after them."], "notes_on_the_results": {"doubts": ["Al(Me-amd)I* is 0.37 eV higher in rev-vdW-DF2 in the lowest pose found with no bond past the usual limit."]}, "run_times": ["a search for a fragment's poses with the learned potential PET-MAD (82 atoms): 759 s on 16 vCPUs (AMD EPYC).", "a search for a step's saddles with the learned potential PET-MAD (82 atoms): 506 s on 16 vCPUs (AMD EPYC).", "rev-vdW-DF2 search for a saddle and its ends in our DFT code, with the learned potential PET-MAD choosing the steps (82 atoms): 881 s on 16 vCPUs (AMD EPYC).", "rev-vdW-DF2 relaxation of a slab in our DFT code (64 atoms): 17 s on 16 vCPUs (AMD EPYC).", "rev-vdW-DF2 single point on a slab in our DFT code, with a search for lower electronic states, 3 runs (64 to 82 atoms): 11 to 309 s each on 16 vCPUs (AMD EPYC).", "r²SCAN+rVV10 single point on a slab in our DFT code, with a search for lower electronic states, 2 runs (64 to 82 atoms): 66 to 78 s each on 16 vCPUs (AMD EPYC).", "optB88-vdW single point on a slab in our DFT code, with a search for lower electronic states, 2 runs (64 to 82 atoms): 23 to 32 s each on 16 vCPUs (AMD EPYC).", "RPBE single point on a slab in our DFT code, with a search for lower electronic states, 2 runs (64 to 82 atoms): 18 to 38 s each on 16 vCPUs (AMD EPYC).", "searches for saddles and their ends with a learned potential, and not DFT (82 atoms): 7 s on one shared H100.", "rev-vdW-DF2 force constants of an adsorbate by finite differences in our DFT code, 3 runs (82 atoms): 336 to 426 s each on 16 vCPUs (AMD EPYC)."]}